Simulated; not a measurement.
{"formula": "BaAg2SnSe4", "space_group": "I222", "property": "large polarons", "method": {"name": "r²SCAN+rVV10, by Fröhlich's model and Feynman's solution of it, from the band masses, the Born charges and the vibrations at Γ, with the response to a field in r²SCAN", "program": "dft", "known_error": "In our tests on six simple semiconductors and halides, the electrons' coupling lay within 20% of the value that follows from measurements in five (listed by Devreese, arXiv:cond-mat/0004497) and was half of it in CuCl (whose measured phonon we took from memory), and holes, edges of d or f bands and compounds of Pb, Bi or Po weren't tested."}, "notes": ["Spin–orbit coupling is left out. Where the edge is made of the p, d or f levels of Sn or Se, it can change a mass severalfold, and the other values change with the mass.", "Masses are in electron masses, at the polar phonons' energy from each band edge, and α is the Fröhlich coupling. The model leaves out short-range forces, which can trap a carrier whatever its α.", "Here k is in the reciprocal vectors of the cell that is given.", "The remaining notes are on the crystal's structure and ground state.", "r²SCAN+rVV10 puts Cu's and Ag's filled d levels too high, so such a compound's gap is typically 0.6 to 1.1 eV too narrow, and can close."], "caution": "Some of these results are doubtful; see the notes after them.", "values": {"electron_frohlich_coupling": 0.921, "electron_polaron_binding_meV": 15, "electron_polaron_mass_m_e": 0.3, "hole_frohlich_coupling": 1.07, "hole_polaron_binding_meV": 18, "hole_polaron_mass_m_e": 0.43, "mean_longitudinal_polar_phonon_meV": 16}, "structure": {"cell": {"a": 7.14, "b": 7.463, "c": 8.339}, "sites": [["Ag", "4i", 0, 0, 0.3208], ["Ba", "2b", 0.5, 0, 0], ["Sn", "2d", 0, 0.5, 0], ["Se", "8k", 0.205, 0.3019, 0.1738]], "relaxed_in": "r²SCAN+rVV10", "starting_structure": "a measured one from the Crystallography Open Database"}, "ground_state": {"method": "r²SCAN+rVV10", "program": "dft", "energy_above_hull_meV_per_atom": 0, "magnetic_order": "none"}, "notes_on_the_results": {"notes": ["ε∞ is 7.19 and ε₀ is 12.5, and 1/ε∞ − 1/ε₀, as a mean over directions, is 0.0593. The longitudinal polar modes that screen most lie between 8 and 31 meV. One mean stands for them only roughly.", "Electrons, at Γ: the conductivity mass is 0.26, and α uses ⟨√m⟩² = 0.27. Summed over the polar modes, α is 0.92, and with a mean phonon of 16 meV the length √(ħ/2mω) is 29.7 Å. The polaron is bound by 15.2 meV, and its mass is 0.30.", "Holes, at the zone-boundary point k = (0, 0, 1): the conductivity mass is 0.35, and α uses ⟨√m⟩² = 0.37. Summed over the polar modes, α is 1.07, and with a mean phonon of 16 meV the length √(ħ/2mω) is 25.2 Å. The polaron is bound by 17.8 meV, and its mass is 0.43.", "With so narrow a calculated gap, ε∞ and a light band's mass can be far off, and the polarons' values with them."]}, "run_times": {"this_property": ["r²SCAN+rVV10 finite-difference Γ-point phonons with their ground state (8 atoms, 192 k-points): 98 s on 16 vCPUs (AMD EPYC).", "r²SCAN DFPT permittivity and Born charges with their ground state (8 atoms, 192 k-points, 8×8×8 k-mesh for the density and further k-points of its own for the field's response): 73 s on 16 vCPUs (AMD EPYC).", "r²SCAN+rVV10 single point with band energies, 2 runs (8 atoms, 108 k-points, bands at 56 k-points): 26 to 28 s each on 4 vCPUs (AMD EPYC).", "Together these used 49 vCPU-minutes."]}}